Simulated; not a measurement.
{"formula": "YMgNiZn", "space_group": "F-43m", "property": "magnetic ground state among collinear orders", "method": {"name": "r²SCAN", "program": "dft", "known_error": "On metals of V to Ni other than oxides and halides in our tests, it told rightly whether a magnet has a net moment or is an antiferromagnet in 82 of 96, made strong magnets' net moments 14% too large on average, and gave moments to 13 of 22 that have no magnetic order. Its competing phases and elements may have used any of our builds. Put on one zero, their energies agreed within 0.13 meV per atom in nine of ten, but about one magnetic run in fifty ended in another state."}, "notes": ["The moments are spins alone, and a site's is that within a sphere whose radius is about 0.4 of its atom's shortest bond.", "Plain r²SCAN's moments in the antiferromagnetic metals that we tested were about right where the measured ones are large, but 1 to 2 μB too high where those are about 2 μB or less. Plain r²SCAN also gives moments, small or large, to many metals that have no magnetic order."], "caution": "Some of these results are doubtful; see the notes after them.", "values": {"magnetic_order": "antiferromagnetic", "kind_of_order_is_decided_in_this_method": true, "net_moment_μB_per_formula_unit": 0.0, "site_moments_μB": {"Ni": [0.36, -0.36]}, "list_of_orders": [{"order": "the ground state's order (spins opposed in half of the Ni–Ni pairs at 4.68 Å)", "energy_meV_per_magnetic_atom": -9.0}, {"order": "no moments", "energy_meV_per_magnetic_atom": 0}]}, "structure": {"cell": {"a": 6.619}, "sites": [["Y", "4a", 0, 0, 0], ["Mg", "4b", 0.5, 0.5, 0.5], ["Ni", "4c", 0.25, 0.25, 0.25], ["Zn", "4d", 0.75, 0.75, 0.75]], "relaxed_in": "r²SCAN", "starting_structure": "a calculated one from the Alexandria database"}, "ground_state": {"method": "r²SCAN", "program": "dft", "energy_above_hull_meV_per_atom": 99}, "notes_on_the_results": {"notes": ["By their coarse meshes of k-points, the list's energies can be several meV off.", "Spins are opposed in half of the Ni–Ni pairs at 4.68 Å and in all at 6.62 Å. The spins form alternating (111) layers, 3.8 Å apart. Only some starts reach its moments, and DFT often gives such a metal moments that the real one lacks, so this one's may not be real.", "This is the lowest state found from six collinear starts. The list's distances and energies, per Ni, are from rougher runs with fewer k-points, on the structure relaxed from parallel spins. With the full k-points, and relaxed only where that promised a gain, this state lies 4.0 meV per Ni below the state without moments. Relaxing this order promised next to no gain, so its structure is the one to which the parallel start relaxed."]}}